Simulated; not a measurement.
{"formula": "Ba3TaN3Cl2", "space_group": "P6_3cm", "property": "relaxed structure and formation energy", "method": {"name": "r²SCAN", "program": "dft", "known_error": "On compounds other than oxides and halides in our tests, it missed measured formation enthalpies by 0.06 eV per atom and volumes by 1.6% on average. Its competing phases and elements may have used any of our builds. Put on one zero, their energies agreed within 0.13 meV per atom in nine of ten, but about one magnetic run in fifty ended in another state."}, "notes": ["A learned potential took the relaxation's first steps, and DFT finished it. No distortion of lower symmetry was looked for, except any that an order of spins or orbitals brings, so the crystal may be unstable against one.", "The values with spin–orbit coupling rest on a further run, with no atom moved. All the others leave it out.", "The hull is built from a list of measured and predicted phases of these elements, in the same method. Most of those were relaxed by a learned potential and then loosely by DFT, which in a few left the potential's cell as it was.", "In our tests the cohesive energies of 22 transition metals missed by 0.4 eV per atom on average, and a compound carries its elements' errors in proportion.", "A label such as Ba1 counts that element's sites, in the structure's order.", "The formation energy is relative to bcc Ba, bcc Ta, N₂ molecules and Cl₂ molecules.", "Our list of phases has no other structure of this formula, so none was compared.", "The gap in r²SCAN is typically 20 to 30% too narrow, by our tests."], "values": {"formation_energy_eV_per_atom": -1.878, "energy_above_hull_meV_per_atom": 0, "cohesive_energy_eV_per_atom": 5.33, "band_gap_eV": 2.24, "gap_is_direct": false, "least_direct_gap_eV": 2.32, "density_g_per_cm3": 5.57, "volume_Å3_per_atom": 23.36, "magnetic_order": "none", "formation_energy_with_spin_orbit_eV_per_atom": -1.877, "band_gap_with_spin_orbit_eV": 2.24, "least_direct_gap_with_spin_orbit_eV": 2.32, "dimensions_of_bonding": 3, "is_polar": true, "nearest_neighbours_Å": {"Ta–N": 1.91, "Ba–N": 2.65, "Cl–Cl": 3.2, "Ba–Cl": 3.21}, "neighbours": {"Ba1": "2 N at 2.67 Å (68° apart), 6 Cl at 3.21 to 3.41 Å and 1 Ta at 3.38 Å [distorted BaN₂Cl₆ triangular dodecahedron]", "Ba2": "4 N at 2.65 to 3.19 Å and 3 Cl (1 at 3.21, 1 at 3.22 and 1 at 3.27 Å) [1 more N at 3.80 Å]", "Ta": "4 N (2 at 1.91, 1 at 1.97 and 1 at 2.02 Å) [TaN₄ tetrahedron, angles 103 to 114°]", "N1": "2 Ta at 1.97 and 2.02 Å (165° apart) and 4 Ba (2 at 3.04 and 2 at 3.19 Å)", "N2": "1 Ta at 1.91 Å and 3 Ba (1 at 2.65, 1 at 2.67 and 1 at 2.85 Å)", "Cl1 and Cl2": "2 Cl at 3.20 Å and 6 Ba at 3.21 to 3.41 Å", "Cl3": "6 Ba at 3.21 to 3.26 Å"}, "shortest_distances_of_other_pairs_Å": {"Ba–Ba": 3.92, "Ta–Ta": 3.96}, "lowest_mixture_of_other_formulas": [{"formula": "Ba2TaN3", "space_group": "C2/c", "share_of_atoms": 0.667, "formation_energy_eV_per_atom": -1.321, "structure_is_from": "the Materials Project"}, {"formula": "BaCl2", "space_group": "Fm-3m", "share_of_atoms": 0.333, "formation_energy_eV_per_atom": -2.951, "structure_is_from": "the Materials Project"}], "energy_above_that_mixture_meV_per_atom": -13}, "structure": {"cell": {"a": 15.079, "c": 6.407}, "sites": [["Ba", "6c", 0.1992, 0, 0], ["Ba", "12d", 0.1595, 0.4695, 0.4308], ["Ta", "6c", 0.423, 0, 0.9657], ["N", "6c", 0.4871, 0, 0.6896], ["N", "12d", 0.1143, 0.4035, 0.0072], ["Cl", "2a", 0, 0, 0.2488], ["Cl", "4b", "1/3", "2/3", 0.1893], ["Cl", "6c", 0.2293, 0, 0.4962]], "relaxed_in": "r²SCAN", "before_relaxation": {"source": "a calculated one from the Materials Project", "space_group": "P6_3cm", "cell": {"a": 15.24, "c": 6.463}, "sites": [["Ba", "6c", 0.2001, 0, 0], ["Ba", "12d", 0.159, 0.4691, 0.435], ["Ta", "6c", 0.4234, 0, 0.9695], ["N", "6c", 0.4878, 0, 0.6955], ["N", "12d", 0.1143, 0.4041, 0.0094], ["Cl", "2a", 0, 0, 0.2481], ["Cl", "4b", "1/3", "2/3", 0.1987], ["Cl", "6c", 0.2289, 0, 0.4957]]}}, "notes_on_the_results": {"notes": ["Through its 2 N and 6 Cl, Ba1 shares faces with 6 Ba, edges with 4 Ba and 1 Ta, and corners with 8 Ba. Through its 4 N and 3 Cl, Ba2 shares a face with 1 Ba, edges with 8 Ba and 2 Ta, and corners with 6 Ba and 2 Ta. Through its 4 N, Ta shares edges with 5 Ba, and corners with 4 Ba and 2 Ta (Ta–N–Ta 165°).", "The BaCl₂ in the mixture lies 4 meV per atom below its usual form, which is in space group Pnma (COD 1528836).", "The relaxed crystal is itself among the listed phases, one from the Materials Project, and the Materials Project or the COD lists a sample in its space group.", "No moments survive from a start with parallel spins.", "The band gap is indirect, from Γ to K. At their nearest, the two edges' k-points lie 0.28 Å⁻¹ apart. The least direct gap lies at M."]}, "run_times": {"relaxation_and_ground_state": ["The learned potential PET-MAD, first guess at the structure, which DFT may not use (54 atoms): 24 s on 4 vCPUs (AMD EPYC).", "r²SCAN single point, 2 runs (54 atoms): 26 s (16 k-points, spin-polarised) and 48 s (54 k-points) on 16 vCPUs (AMD EPYC).", "r²SCAN single point (54 atoms, 12 k-points): 26 s on 4 vCPUs (AMD EPYC).", "r²SCAN relaxation (54 atoms, 16 k-points, 6 steps): 26 s on 16 vCPUs (AMD EPYC).", "r²SCAN single point with band energies, 2 runs (54 atoms, 16 k-points): 56 s (bands at 22 k-points) and 73 s (bands at 31 k-points) on 16 vCPUs (AMD EPYC).", "r²SCAN+SOC single point with band energies (54 atoms, 12 k-points, bands at 10 k-points): 2.1 min on 16 vCPUs (AMD EPYC).", "Together these used 98 vCPU-minutes."]}}